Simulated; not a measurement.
{"formula": "Pt", "space_group": "Fm-3m", "property": "sound speeds, the Debye temperature, and rough estimates of the thermal conductivity", "method": {"name": "Christoffel's equation for sound, starting from the crystal as relaxed in LAK", "program": "VASP 6.6.1", "run_in": "LAK", "by_quantity": ["Debye temperature, longitudinal speed of sound, transverse speed of sound: LAK, from the elastic constants"], "in_general": "The elastic constants, from strained cells in the ground state's own method, give the speeds and the Debye temperature. Cahill's model gives the conductivity of a glass, and Slack's formula a rough one for the crystal, with no scattering calculated and the anharmonicity guessed from Poisson's ratio. In our test on 51 measured crystals, with r²SCAN's elastic constants, Slack's was typically off by a factor of 2.6, either way. The ground state's own program gives the stresses. Our own scripts fit the elastic constants to them, and apply the published formulas."}, "values": {"longitudinal_sound_speed_of_a_polycrystal_in_km/s": 3.89, "shear_sound_speed_of_a_polycrystal_in_km/s": 1.89, "Debye_mean_of_the_sound_speeds_in_km/s": 2.12, "highest_sound_speed_in_any_direction_in_km/s": 3.98, "lowest_sound_speed_in_any_direction_in_km/s": 1.71, "acoustic_impedance_of_a_polycrystal_in_MRayl": 78.0, "Debye_temperature_from_the_elastic_constants_in_K": 250, "least_lattice_thermal_conductivity_at_300_K_by_Cahill's_model_in_W/(m_K)": 0.63, "lattice_thermal_conductivity_at_300_K_by_Slack's_formula_in_W/(m_K)": null}, "structure": {"cell": {"a": 4.014}, "sites": [["Pt", "4a", 0, 0, 0]], "relaxed_in": "LAK", "starting_structure": "a measured one from the Crystallography Open Database"}, "notes_on_the_results": {"notes": ["Sound, from the elastic constants by VASP's LAK: in a polycrystal 3.89 km/s lengthwise and 1.89 in shear, from a bulk modulus of 208 GPa, a shear modulus of 71.9 GPa and a density of 20.03 g/cm³. Its acoustic impedance is 78.0 MRayl.", "The three waves' speeds in km/s are 3.77, 2.03 and 2.03 along a. Over all directions they range from 1.71 to 3.98.", "Debye temperature: 250 K, from a mean speed of 2.12 km/s, which is over the single crystal's directions and weights the slowest waves most.", "Cahill's model gives 0.63 W/(m K) at 300 K for the conductivity that its lattice would have as a glass, which is roughly the least that it could have.", "In LAK it is a metal, whose electrons carry and scatter heat, so Slack's estimate is left out."]}, "run_times": {"this_calculation": ["The learned potential PET-OMat, finite-difference Hessian to precondition DFT's relaxation, 3 runs (1 atom): 1 s each on 4 vCPUs (AMD EPYC), summing to 3 s.", "VASP, LAK relaxation in a fixed cell for the elastic constants, 2 runs (1 atom, 29×29×29 k-mesh, spin-polarised, 1 step): 4.6 to 5.2 min each on 32 vCPUs.", "VASP, LAK relaxation in a fixed cell for the elastic constants (1 atom, 29×29×29 k-mesh, spin-polarised, 1 step): 65 s on 16 vCPUs (AMD EPYC).", "Together these used 5.5 vCPU-hours."]}}